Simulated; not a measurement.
{"formula": "Ca3Ni7Pt2", "space_group": "R-3m", "property": "electric field gradients and quadrupole couplings", "method": {"name": "r²SCAN", "program": "our DFT code", "known_error": "These runs use our DFT code's usual PAW data, as the ground state did."}, "notes": ["The gradients are for atoms at rest. Vzz is the tensor's principal value of largest size. A coupling is the size of eQVzz/h, for the isotope's tabulated quadrupole moment Q (Stone, IAEA, INDC(NDS)-0833, 2021). A site's number counts its element's sites in the structure's order.", "Spin–orbit coupling is left out, which can move the gradients at and beside Pt. In our tests it moved some heavy elements' by next to nothing, and Bi's in Bi₂Se₃ by over half.", "We haven't compared a gradient at Pt with measurement, so the known error doesn't cover it.", "The gradients are those of the magnetic state, whose order, uneven filling of the orbitals or slight distortion can give a site a gradient or an asymmetry that the structure's symmetry forbids. Where it makes a site's atoms differ, the largest is given. An NQR line leaves out the hyperfine field of that order, which would split it.", "The remaining notes are on the crystal's structure and ground state.", "r²SCAN can give a metal moments that are too large, or that the real one lacks, and can choose the wrong order."], "caution": "Some of these results are doubtful; see the notes after them.", "values": {"sites": {"Ca1": {"Vzz_1e21_V_per_m2": 5.13, "asymmetry": 0.0, "isotope": "43Ca", "quadrupole_coupling_size_MHz": 5.06, "highest_NQR_line_MHz": 1.08}, "Ca2": {"Vzz_1e21_V_per_m2": 0.31, "asymmetry": 0.0, "isotope": "43Ca", "quadrupole_coupling_size_MHz": 0.308, "highest_NQR_line_MHz": 0.066}, "Ni1": {"Vzz_1e21_V_per_m2": -1.43, "asymmetry": 0.0, "isotope": "61Ni", "quadrupole_coupling_size_MHz": 5.61, "highest_NQR_line_MHz": 2.81}, "Ni2": {"Vzz_1e21_V_per_m2": -1.08, "asymmetry": 0.34, "isotope": "61Ni", "quadrupole_coupling_size_MHz": 4.24, "highest_NQR_line_MHz": 2.16}, "Pt": {"Vzz_1e21_V_per_m2": -8.07, "asymmetry": 0.0, "Vzz_axis": "along c"}}}, "structure": {"cell": {"a": 5.047, "c": 24.769}, "sites": [["Ca", "3a", 0, 0, 0], ["Ca", "6c", 0, 0, 0.1405], ["Ni", "3b", 0, 0, 0.5], ["Ni", "18h", 0.1647, 0.8353, 0.4179], ["Pt", "6c", 0, 0, 0.3315]], "relaxed_in": "r²SCAN", "starting_structure": "a calculated one from the Open Quantum Materials Database"}, "ground_state": {"method": "r²SCAN", "program": "our DFT code", "energy_above_hull_meV_per_atom": 118, "magnetic_order": "ferromagnetic"}, "notes_on_the_results": {"notes": ["By Löwdin's projections in our DFT code, Pt's d orbitals hold 9.13 electrons, and dxy + dx²−y² − (dxz + dyz)/2 − dz² is +0.17, with z along the axis of Vzz. These counts move charge from anions to cations, so they compare only between sites with like neighbours, and to about 0.03 electron. A positive imbalance makes Vzz more positive, but uneven p orbitals, which aren't counted, often outweigh it.", "The gradient at Pt is what is left of large parts that cancel.", "The gradient at Ni1 and Ni2 is less sure than the known error says. In our repeats of gradients over 0.3 × 10²¹ V/m² that passed our other checks, our DFT code's and VASP's sizes differed by over a quarter at 17 of 48 sites of Ni, against 4% of the sites of most other elements.", "At Ca1, Ca2, Ni1 and Ni2, a coarser mesh of k-points may change the gradient by up to a quarter, or by 0.04 × 10²¹ V/m² where it is small."]}, "run_times": {"this_property": ["Our DFT code, r²SCAN single point with electric field gradients (12 atoms, 1,323 k-points, spin-polarised): 1.7 min on 16 vCPUs (Intel Xeon).", "Our DFT code, r²SCAN single point with electric field gradients on a coarser k-mesh as a check (12 atoms, 500 k-points, spin-polarised): 1.7 min on 4 vCPUs (Intel Xeon).", "Our DFT code, r²SCAN single point (12 atoms, 512 k-points, spin-polarised): 52 s on 16 vCPUs (Intel Xeon).", "Together these used 48 vCPU-minutes."]}}